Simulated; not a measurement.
{"formula": "MnI2", "space_group": "P-3m1", "property": "the band gap in LAK, TASK, mTASK or HLE17, semilocal stand-ins for a hybrid", "method": {"name": "a meta-GGA made for gaps, starting from the crystal as relaxed in r²SCAN+U+rVV10 (U = 1.7 eV on Mn)", "program": "VASP 6.6.1", "settings": {"functional": "mTASK"}, "run_in": "mTASK", "in_general": "Each meta-GGA is self-consistent on the ground state's structure and magnetic order, without spin–orbit coupling. In our tests against measured gaps, mean errors for s–p semiconductors and wide-gap insulators were: TASK +0.1 and −0.5 eV, mTASK +0.4 and +0.5, LAK −0.2 and −2.4, HLE17 −0.3 and −1.7, and r²SCAN −0.6 and −2.5. All were low for oxides with empty d shells, and TASK averaged −0.7 in oxides and fluorides. VASP gives the levels, and our own scripts find the band edges. Any check in GPAW calls Libxc through a wrapper of our own for LAK and HLE17, and makes some of its PAW files afresh."}, "values": {"band_gap_in_mTASK_in_eV": 3.8, "excess_of_the_least_direct_gap_over_the_band_gap_in_mTASK_in_eV": 0.22}, "structure": {"cell": {"a": 4.144, "c": 6.843}, "sites": [["Mn", "1a", 0, 0, 0], ["I", "2d", "1/3", "2/3", 0.2438]], "relaxed_in": "r²SCAN+U+rVV10 (U = 1.7 eV on Mn)", "starting_structure": "a calculated one from the Materials Project"}, "notes_on_the_results": {"notes": ["Band gap in mTASK, by VASP, on the structure and in the magnetic order that r²SCAN+U+rVV10 gave: 3.80 eV, indirect. The least direct gap is 4.02 eV. That is in the zone of the magnetic cell, which is twice as large as the crystal's primitive cell and folds its bands.", "Band gap in r²SCAN+U+rVV10 itself, by our DFT code in the ground state: 2.82 eV, indirect.", "Moments within atomic spheres in mTASK: Mn 4.77 μB (r²SCAN+U+rVV10 has 4.63)."]}, "run_times": {"this_calculation": ["VASP, mTASK ground state and band-edge search, including its r²SCAN start (6 atoms, 72 k-points, spin-polarised): 3.8 min on 16 vCPUs (AMD EPYC)."]}}